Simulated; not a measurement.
{"formula": "K8I3Br4Cl", "space_group": "R-3m", "property": "Bader charges", "method": {"name": "r²SCAN+rVV10, with Bader's analysis of the density", "program": "our DFT code", "known_error": "In our tests on over 100 crystals, our DFT code's and VASP's mean charges of an element differed by 0.01 e in the median, and by about 0.3 e at most, in perchlorates, where our DFT code's match a calculation with all the electrons."}, "notes": ["A Bader charge is not an oxidation state: in a salt it's usually smaller, and in an alloy it also counts how the atoms share the space.", "Our own script averages the atoms' charges, and gives any maximum of the density on a bond between two like atoms of a non-metal or metalloid to those atoms.", "The values leave out spin–orbit coupling.", "The remaining notes are on the crystal's structure and ground state.", "The gap of a halide in r²SCAN+rVV10 is typically 25 to 35% too narrow, by our tests.", "With spin–orbit coupling a gap in r²SCAN+rVV10 is usually too narrow, so it needn't be nearer the real one than the gap without."], "values": {"mean_charges_e": {"K": 0.83, "I": -0.81, "Br": -0.84, "Cl": -0.88}, "mean_basin_volumes_Å3": {"K": 22.4, "I": 59.2, "Br": 49.1, "Cl": 44.5}}, "structure": {"cell": {"a": 9.461, "c": 23.163}, "sites": [["K", "6c", 0, 0, 0.2563], ["K", "18h", 0.16, 0.84, 0.5859], ["I", "9d", 0.5, 0, 0.5], ["Br", "3a", 0, 0, 0], ["Br", "9e", 0.5, 0, 0], ["Cl", "3b", 0, 0, 0.5]], "relaxed_in": "r²SCAN+rVV10", "starting_structure": "a calculated one from the Alexandria database"}, "ground_state": {"method": "r²SCAN+rVV10", "program": "our DFT code", "energy_above_hull_meV_per_atom": 16, "magnetic_order": "none"}, "run_times": {"this_property": ["Our DFT code, r²SCAN+rVV10 single point with Bader charges (16 atoms, 4×4×4 k-mesh): 35 s on 4 vCPUs (Intel Xeon)."]}}